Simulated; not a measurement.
{"formula": "Ag3CrCl2F6", "space_group": "C2/m", "property": "magnetic ordering temperature, exchange couplings and magnons", "method": {"name": "r²SCAN linear response, with a classical Monte Carlo", "program": "The DFT code and UppASD 6.0.2"}, "notes": ["The spins are turned slightly, with all the electrons free to relax, and the energy is mapped on E = −Σ J e·e over pairs of unit vectors, so a positive J favours parallel spins.", "The response leaves out the U with which the crystal was relaxed.", "The Curie–Weiss temperature is much rougher than an ordering temperature, and can have the wrong sign where couplings compete.", "A coupling's neighbours are the number of such pairs that an atom of its first site has, on average.", "An element's sites are numbered as they come in the structure.", "The remaining notes are on the crystal's structure and ground state.", "r²SCAN+U can choose the wrong magnetic order, or give one to a crystal that really has none."], "caution": "Some of these results are doubtful; see the notes after them.", "values": {"curie_temperature_K": 136, "mean_field_temperature_K": 178, "curie_weiss_temperature_K": 178, "model_keeps_the_order": true, "magnon_bandwidth_meV": 80, "mean_spins_by_hirshfeld_partitioning_μB": {"Cr": 2.18}, "chief_couplings": [{"pair": "Cr–Cr", "distance_Å": 4.85, "neighbours": 2, "J_meV": 0.8}, {"pair": "Cr–Cr", "distance_Å": 6.33, "neighbours": 2, "J_meV": -0.9}, {"pair": "Cr–Cr", "distance_Å": 6.94, "neighbours": 4, "J_meV": 8.8}, {"pair": "Cr–Cr", "distance_Å": 7.97, "neighbours": 4, "J_meV": 1.3}, {"pair": "Cr–Cr", "distance_Å": 8.35, "neighbours": 4, "J_meV": 0.24}, {"pair": "Cr–Cr", "distance_Å": 8.59, "neighbours": 4, "J_meV": 0.5}, {"pair": "Cr–Cr", "distance_Å": 13.43, "neighbours": 2, "J_meV": 0.5}]}, "structure": {"cell": {"a": 12.359, "b": 6.329, "c": 4.849, "beta": 91.97}, "sites": [["Ag", "2a", 0, 0, 0], ["Ag", "4f", 0.25, 0.25, 0.5], ["Cr", "2d", 0, 0.5, 0.5], ["Cl", "4i", 0.1882, 0, 0.845], ["F", "4i", 0.3771, 0, 0.2766], ["F", "8j", 0.0667, 0.2867, 0.2977]], "relaxed_in": "r²SCAN+U (U = 1 eV on Cr)", "starting_structure": "a calculated one from the Alexandria database"}, "ground_state": {"method": "r²SCAN+U", "program": "dft", "energy_above_hull_meV_per_atom": 18, "magnetic_order": "ferrimagnetic"}, "notes_on_the_results": {"notes": ["An oxide or a halide without a gap is often a false metal, whose couplings can be far from the real crystal's.", "In this calculation it is a metal. The moments on Ag1 (0.25 μB), Ag2 (0.23 μB) and Cl (0.18 μB) count as induced, and not as spins. Induced moments are by Hirshfeld's partitioning. The spins of Cr are given the atoms' own moments, by Hirshfeld's partitioning, since the DFT code's figure for the moment that turns with each is much smaller, or of the other sign. The magnons depend on that choice, and are rough.", "All of one atom's couplings add up to: Cr +46.1 meV. The model fades them out between 12 and 24 Å, and each sum is of the faded ones, though the chief couplings are given whole.", "In the model this order is stable against every small turn, so no spiral, canting or other order lies lower.", "The magnons are from linear spin-wave theory without anisotropy, and the stiffness D of ħω = Dq² is 673 meV Å², the geometric mean of three principal values that run from 280 to 1800. That is an exchange stiffness A of 1.5 pJ/m. The stiffness is for the crystal's own net moment, which is 0.47 times the sum of the model's spins. With the two so far apart, neither stiffness is given as a value. The higher magnons would be broadened by the electrons' spin flips.", "The response is on a k-mesh of 512 points, with a smearing of 0.1 eV.", "A metal's distant couplings converge slowly. In our test on 142 metals of up to 16 atoms, by the force theorem, a k-mesh 1.5 times as fine, with the couplings faded out by 36 Å, changed the mean-field temperature by a median 1%. It changed those stiffnesses and magnon speeds that we would give as values by a median 3%, and one in ten by over 14%, and it reversed the order's stability against small turns in 9 of the metals.", "The remaining notes are on the crystal's structure and ground state.", "The crystal comes out as a metal with its U, which suits insulators: a U favours moments, and an order of charges or orbitals that would open a gap can be missed."]}, "run_times": {"this_property": ["r²SCAN single point (12 atoms, 90 k-points, spin-polarised, light settings): 66 s on 4 vCPUs (Intel Xeon).", "r²SCAN single point with exchange couplings (12 atoms, 512 k-points, spin-polarised): 7.5 min on 8 vCPUs (Intel Xeon).", "UppASD, classical Heisenberg Monte Carlo temperature scan with the model's ground state and spin waves (1 spin and 152 couplings per cell, supercells of some thousands of spins): 3.2 min on 2 vCPUs (Intel Xeon).", "Together these used 71 vCPU-minutes."]}}